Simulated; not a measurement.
{"series": "AlCl* → Al* + Cl* on NiAl(110)", "what_changes": "the layer that covers the face", "about": "These values are gathered from the members' own records, and the series may have further members that aren't given here. A pair of members is compared in the methods that have both. The methods disagree on it if two put it in opposite orders, each by more than any stated margin, and it's otherwise too close to tell if one is within that margin. Signs are counted likewise. A percentage is null where the mean size is within the margin. Agreement between methods doesn't show that they're right.", "quantities": [{"quantity": "the top above the free molecule, in eV", "methods_and_checks": ["Plane-wave PAW DFT. rev-vdW-DF2 made the structures and vibrations, from starts that learned potentials proposed, and r²SCAN+rVV10, optB88-vdW and RPBE are single points on those structures. optB88-vdW is close kin to rev-vdW-DF2, so their agreement shows little. RPBE has no dispersion, so it binds large fragments too weakly, to the slab and to each other. A star marks what is adsorbed. Energies are electronic, with no zero-point energy unless they say so. PET-MAD ran with D3 dispersion. A covered cell keeps its whole layer, and no barrier to getting through that is counted. Against 15 barriers of small molecules on Ru, Rh, Ir and NiAl, derived from measurements (three are those of functionals that match molecular beams, one of them RPBE), the mean absolute error was 0.41 eV (46% of the mean size) in rev-vdW-DF2, 0.50 (55%) in r²SCAN+rVV10, 0.35 (39%) in optB88-vdW and 0.16 (18%) in RPBE. On average rev-vdW-DF2 put the 7 from the gas 0.56 eV (77%) too low, the 5 splittings on the surface 0.29 eV (31%) too low and the 3 recombinations 0.28 eV (22%) too high. In rev-vdW-DF2, 29 differences between them of over 0.2 eV (0.87 on average) were 58% off, and 86% had the right sign. So rev-vdW-DF2 missed our pass mark (0.2 eV and 25%, with differences under 50% off and 85% right in sign). RPBE met it. Trends between faces are barely tested. No measured case had a halogen, a precursor or a large ligand, or was on Mo or a silicide. That check is of clean faces. Among spectators only two values were checked, water's binding among O on Ru and CO's barrier to burning among O on Rh (with 0.44 of a layer, against the measured 0.5), and the mean absolute error was 0.18 eV (20% of the mean size) in rev-vdW-DF2, 0.33 (37%) in r²SCAN+rVV10, 0.18 (21%) in optB88-vdW and 0.27 (30%) in RPBE. These are too few for a pass."], "members": [{"member": "none", "note": "The Al–Cl distance is already 3.14 Å in the minimum before this saddle, which is past what counts as a bond.", "rev-vdW-DF2": -1.22, "r²SCAN+rVV10": -1.58, "optB88-vdW": -1.14, "RPBE": -0.54}, {"member": "O*, 10 in the cell, or 10.7 a nm²", "note": "On the lowest proposed path DFT couldn't converge this step's saddle, so the barrier is only an estimate, which may be too high or too low. Its own record lists doubts.", "rev-vdW-DF2": -2.75, "r²SCAN+rVV10": -3.25, "optB88-vdW": -2.73, "RPBE": -2.2}], "agreement": {"margin": 0.05, "all methods but RPBE": {"on_each_member's_sign": {"agree": 2, "disagree": 0}, "on_each_pair's_order": {"agree": 1, "disagree": 0}}, "all methods": {"on_each_member's_sign": {"agree": 2, "disagree": 0}, "on_each_pair's_order": {"agree": 1, "disagree": 0}}, "r²SCAN+rVV10 against rev-vdW-DF2": {"on_each_member's_sign": {"agree": 2, "disagree": 0}, "on_each_pair's_order": {"agree": 1, "disagree": 0}, "mean_difference": -0.43, "mean_absolute_difference_as_percent_of_the_mean_size": 21.7, "mean_absolute_difference_in_changes_between_members_as_percent_of_their_mean_size": 9.2}, "optB88-vdW against rev-vdW-DF2": {"on_each_member's_sign": {"agree": 2, "disagree": 0}, "on_each_pair's_order": {"agree": 1, "disagree": 0}, "mean_difference": 0.05, "mean_absolute_difference_as_percent_of_the_mean_size": 2.5, "mean_absolute_difference_in_changes_between_members_as_percent_of_their_mean_size": 3.9}, "RPBE against rev-vdW-DF2": {"on_each_member's_sign": {"agree": 2, "disagree": 0}, "on_each_pair's_order": {"agree": 1, "disagree": 0}, "mean_difference": 0.615, "mean_absolute_difference_as_percent_of_the_mean_size": 31.0, "mean_absolute_difference_in_changes_between_members_as_percent_of_their_mean_size": 8.5}}}]}